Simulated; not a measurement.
{"formula": "Mg2MnMoO6", "space_group": "P1", "property": "band gap", "method": {"name": "HSE06, without phonons or spin–orbit coupling", "program": "dft", "known_error": "In our tests on 44 magnetic insulators of 3d metals, HSE06 missed the measured gap, mostly an edge of absorption, by 0.7 eV on average, and was usually too wide."}, "notes": ["The least direct gap is taken within one spin.", "HSE06's band edges were sought on its k-mesh, at points where the ground state's bands lie at or near their edges, and where its own levels pointed to a narrower gap. So a place that symmetry doesn't fix is usually taken from those bands, and is only rough.", "An atomic sphere holds only a third to three quarters of a 4d or 5d ion's spin.", "Coordinates of k are in the reciprocal axes of the conventional cell.", "The remaining notes are on the crystal's structure and ground state.", "The gap in r²SCAN+U may be too narrow, but a U on Mo or W can also open a gap in a crystal that is really a metal.", "r²SCAN+U can choose the wrong magnetic order, or give one to a crystal that really has none."], "caution": "Some of these results are doubtful; see the notes after them.", "structure": {"cell": {"a": 5.067, "b": 5.109, "c": 5.426, "alpha": 117.69, "beta": 90.26, "gamma": 118.12}, "sites": [["Mg", "1a", 0, 0, 0], ["Mg", "1a", 0.4868, 0.0056, 0.5094], ["Mn", "1a", 0.2034, 0.4277, 0.633], ["Mo", "1a", 0.6992, 0.4152, 0.1282], ["O", "1a", 0.0787, 0.5165, 0.3435], ["O", "1a", 0.3003, 0.237, 0.8261], ["O", "1a", 0.4054, 0.2361, 0.3294], ["O", "1a", 0.6033, 0.949, 0.8453], ["O", "1a", 0.7729, 0.8578, 0.2989], ["O", "1a", 0.915, 0.5133, 0.8272]], "relaxed_in": "r²SCAN+U (U = 1.7 eV on Mn and 2.7 eV on Mo)", "starting_structure": "a calculated one from the Alexandria database"}, "values": {"band_gap_eV": 1.21, "gap_type": "indirect", "valence_top_at": "near k = (−0.28, 0.07, 0.53)", "conduction_bottom_at": "near k = (0.29, −0.61, 0.4)", "least_direct_gap_eV": 1.31, "least_direct_gap_at": "near k = (0.29, −0.61, 0.4)", "sizes_of_the_largest_moments_within_atomic_spheres_μB": {"Mn": 3.38, "Mo": 0.49}}, "ground_state": {"method": "r²SCAN+U", "program": "dft", "energy_above_hull_meV_per_atom": 50, "band_gap_eV": 0.62, "magnetic_order": "ferromagnetic"}, "notes_on_the_results": {"notes": ["Both edges belong to the majority spin.", "HSE06 can hold up moments and open a false gap in a compound of a 4d or 5d metal that is really a metal, as many ruthenates and molybdates are."]}, "run_times": {"this_property": ["HSE06 single point with band energies (10 atoms, 4×4×4 k-mesh, bands at 5 k-points, spin-polarised): 25 s on 16 vCPUs (AMD EPYC)."]}}